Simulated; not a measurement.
{"formula": "MnAl", "space_group": "P4/mmm", "property": "lattice thermal conductivity", "of": {"temperature_K": 600}, "method": {"name": "the phonons' Boltzmann equation with three-phonon, four-phonon and isotope scattering but none by electrons or spins, and wave-like tunnelling between branches, on forces from r²SCAN", "program": "The DFT code, phono3py 4.13 and FourPhonon 1.3, with our own scripts for the force constants", "known_error": "In our test on six metals, against the lattice's part in published calculations that have the electrons' scattering, three came within 15% and three were about 2 to 4 times too high, and four carbides and nitrides that we checked for their high values were 4 to 9 times too high."}, "notes": ["The conductivity is a mean over directions, for the perfect lattice as it is at 0 K, whether or not that survives to this temperature.", "The force constants were fitted to the forces in 78 randomly displaced supercells, without the long-range forces of Born charges, which need a gap.", "The forces are those of its antiferromagnetic order at 0 K. Heat that the spins carry is left out, and so is their scattering of phonons.", "In r²SCAN the crystal has no gap, or one of under 0.1 eV. Heat that electrons carry, which is most of a good metal's, is left out, and so is their scattering of phonons. In our test, InAs, InSb and black phosphorus, whose calculated gaps are under 0.1 eV, came within 13% of their measured conductivities. Cu, TiC and θ-TaN came within 15% of the lattice's part in published calculations that have that scattering, but W was 4 times as high. Al was about 2 to 3.5 times as high as published even without it.", "The strongest bonds set the cubic forces' share, which says little of a loosely held atom.", "The carriers' medians are weighted by the heat that each mode carries, and that of the free path needn't be the product of the other two. These medians follow whichever modes still carry the heat, so more scattering can raise them.", "Branches are counted from the lowest at each wavevector.", "The phonons' mesh has 10,051 wavevectors, and a listed mode's share of the heat is that of all its equivalent wavevectors together. The modes nearest Γ also stand for the longer waves that the mesh misses, so their shares, and those of the lowest frequencies, depend on the mesh. The four-phonon rates are sampled at random, so the lifetime and share of a mode that is scattered mostly that way can be far off.", "Tunnelling between branches is in the conductivity, and is left out of the shares of the heat and of the medians. Tunnelling isn't calculated again for any figure in grains, with one isotope or without four-phonon scattering.", "The grains' walls are taken to scatter every phonon.", "The heat capacity and the diffusivity too are the vibrations' alone.", "The supercells' electrons are smeared by 0.2 eV, which weakens any anomaly that comes from the Fermi surface.", "Wavevectors q are in the reciprocal axes of the conventional cell.", "The remaining notes are on the crystal's structure and ground state.", "r²SCAN can give a metal moments that are too large, or that the real one lacks, and can choose the wrong order.", "r²SCAN's large moments on Mn made several metals' volumes over 5% too large in our tests."], "values": {"conductivity_W_per_m_K": 12, "conductivity_by_axis_W_per_m_K": {"a": 12, "b": 12, "c": 12}, "isotopically_pure_conductivity_W_per_m_K": 12, "conductivity_in_100_nm_grains_W_per_m_K": 10, "lattice_thermal_diffusivity_mm2_per_s": 4.2, "isochoric_heat_capacity_MJ_per_m3_K": 2.9, "heat_carriers": {"median_free_path_nm": 9.6, "median_speed_km_per_s": 3.4, "median_lifetime_ps": 2.9, "percent_of_heat_capacity_that_carries_half_the_heat": 6.6}, "frequency_below_which_heat_is_carried_cm-1": {"50%": 148, "90%": 268}, "percent_of_heat_by_frequency_cm-1": {"0 to 50": 10, "50 to 100": 19, "100 to 150": 21, "150 to 200": 28, "200 to 250": 8, "250 to 300": 10, "over 300": 3}, "percent_of_heat_by_branch": {"1": 33, "2": 26, "3": 27, "4": 7, "5": 4, "6": 2}, "modes_that_carry_the_most_heat": [{"branch": 3, "at": "q = (1/23, 0, 0)", "equivalent_wavevectors": 4, "frequency_cm-1": 34, "speed_km_per_s": 6.5, "lifetime_ps": 34, "percent_of_heat": 1.4}, {"branch": 1, "at": "q = (1/23, 0, 0)", "equivalent_wavevectors": 4, "frequency_cm-1": 21, "speed_km_per_s": 4.1, "lifetime_ps": 68, "percent_of_heat": 1.1}, {"branch": 3, "at": "q = (2/23, 1/23, 1/19)", "equivalent_wavevectors": 16, "frequency_cm-1": 85, "speed_km_per_s": 6.6, "lifetime_ps": 8.2, "percent_of_heat": 0.9}, {"branch": 1, "at": "q = (0, 0, 1/19)", "equivalent_wavevectors": 2, "frequency_cm-1": 24, "speed_km_per_s": 4.8, "lifetime_ps": 74, "percent_of_heat": 0.8}, {"branch": 3, "at": "q = (1/23, 1/23, 0)", "equivalent_wavevectors": 4, "frequency_cm-1": 45, "speed_km_per_s": 6.1, "lifetime_ps": 23, "percent_of_heat": 0.7}, {"branch": 3, "at": "q = (1/23, 0, 1/19)", "equivalent_wavevectors": 8, "frequency_cm-1": 50, "speed_km_per_s": 6.9, "lifetime_ps": 8.4, "percent_of_heat": 0.7}, {"branch": 3, "at": "q = (2/23, 1/23, 0)", "equivalent_wavevectors": 8, "frequency_cm-1": 73, "speed_km_per_s": 6.2, "lifetime_ps": 13, "percent_of_heat": 0.6}, {"branch": 1, "at": "q = (1/23, 0, 1/19)", "equivalent_wavevectors": 8, "frequency_cm-1": 23, "speed_km_per_s": 3.5, "lifetime_ps": 29, "percent_of_heat": 0.6}], "heat_capacity_weighted_anharmonic_linewidth_percent_of_frequency": 1.4, "cubic_forces_at_classical_thermal_displacements_percent_of_harmonic": 21, "four_phonon_percent_of_heat_carrying_phonons_scattering": 15, "tunnelling_percent_of_conductivity": 1}, "structure": {"cell": {"a": 2.786, "c": 3.578}, "sites": [["Mn", "1a", 0, 0, 0], ["Al", "1d", 0.5, 0.5, 0.5]], "relaxed_in": "r²SCAN", "starting_structure": "a calculated one from the Materials Project"}, "ground_state": {"method": "r²SCAN", "program": "dft", "energy_above_hull_meV_per_atom": 0, "magnetic_order": "antiferromagnetic"}, "notes_on_the_results": {"notes": ["The conductivity would be 30% higher without four-phonon scattering, and 7% lower in the relaxation-time approximation.", "Our own correction for the longest sound waves, which phono3py's mesh samples poorly, gives 3% of the conductivity.", "A separate calculation of its harmonic spectrum, by frozen waves, found no imaginary mode at its own wavevectors."]}, "run_times": {"this_property": ["Drawing of randomly displaced supercells: 1 s on 4 vCPUs (Intel Xeon).", "r²SCAN single point, 82 runs (spin-polarised): from 15 s (16 atoms, 80 k-points) to 2.9 min (32 atoms, 96 k-points) on 16 vCPUs, summing to 64 min.", "phono3py and FourPhonon, phonon Boltzmann transport with three-phonon scattering and randomly sampled four-phonon processes, after a fit of force constants to given forces (2 atoms, 10,051 three-phonon q-points): 4.1 min on 16 vCPUs (AMD EPYC).", "Together these used 18 vCPU-hours."]}}